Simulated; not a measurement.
{"formula": "MgF2", "space_group": "P4_2/mnm", "property": "a dopant's or impurity's charge states, levels and formation energy", "of": {"defect": "interstitial As"}, "series": ["Guests between the atoms in MgF2 (P4_2/mnm)", "As between the atoms in different crystals"], "results": {"r²SCAN": {"method": {"name": "r²SCAN supercell at one k-point, searched from several starting structures in PBEsol, corrected for its size, and set against HSE06's band edges, with the energies of the states that are stable or nearly so from a larger supercell of 192 atoms", "program": "VASP 6.6.1 for the supercells and the alignment of the band edges, and our DFT code for the host's permittivities, gap in HSE06 and competing phases, with our own scripts for the search, the relaxations and the size correction", "known_error": "As it's run here, against 10 measured levels of interstitials (all in Si or Ge), this method was 0.08 eV off on average, or 7% of the gap (18% at worst), where guessing mid-gap is 27% off. Any that it didn't find in the gap (2) count as at its edge. That passed our mark. The tests of the method as it's run here weren't blind: the calculation, and our rules for which values count, were refined after results on those cases had been seen, though nothing was fitted to them. Formation energies were checked only for 8 interstitial 3d metals in Si, and were 0.43 eV (16%) from measured ones on average, and mostly too low.", "formation_energies": "They are VASP's, all shifted by under 0.01 eV, which is our DFT code's difference from it on single points at a charge of +1, each with its own elements. That is because VASP's PAW files here are lighter. At a charge of +5 the shifted energy still lies about 0.46 eV above our DFT code's."}, "values": {"host_band_gap_in_HSE06_eV": 9.47, "stable_charges": [5, 3, 2, 1, 0, -1, -2, -3], "transition_levels": [{"charges": "+5/+3", "above_valence_band_eV": 0.9, "below_conduction_band_eV": 8.57}, {"charges": "+3/+2", "above_valence_band_eV": 3.45, "below_conduction_band_eV": 6.02}, {"charges": "+2/+1", "above_valence_band_eV": 4.55, "below_conduction_band_eV": 4.91}, {"charges": "+1/0", "above_valence_band_eV": 6.21, "below_conduction_band_eV": 3.25}, {"charges": "0/-1", "above_valence_band_eV": 6.83, "below_conduction_band_eV": 2.64}, {"charges": "-1/-2", "above_valence_band_eV": 7.88, "below_conduction_band_eV": 1.59}, {"charges": "-2/-3", "above_valence_band_eV": 8.34, "below_conduction_band_eV": 1.13}], "formation_energy_with_fermi_level_at_valence_band_top_eV": {"+5": -8.33, "+4": -7.11, "+3": -6.53, "+2": -3.08, "+1": 1.47, "0": 7.68, "-1": 14.51, "-2": 22.39, "-3": 30.73}, "formation_energy_with_fermi_level_in_mid_gap_eV": 6.2, "growth_for_these_energies": {"favours_the_defect": "most", "chemical_potentials_from_elements_at_0_K_eV": {"As": 0.0}, "in_equilibrium_with": ["elemental As"]}, "unpaired_electrons": {"+5": 0, "+3": 0, "+2": 1, "+1": 0, "0": 1, "-1": 0, "-2": 1, "-3": 0}, "capture_of_a_carrier": {"charge_before": 2, "captures": "electron", "zero_phonon_line_eV": 4.91, "relaxation_energy_eV": 2.03, "mean_phonon_energy_meV": 50, "huang_rhys_factor": 40.8, "classical_barrier_to_nonradiative_capture_eV": 1.03, "emission_peak_if_radiative_eV": 2.89, "emission_width_at_300_K_eV": 0.87}}, "bader_charges": {"method": "Bader's partition of r²SCAN's density in our DFT code, on VASP's structures and spins, in units of e. They are usually much smaller than formal charges.", "by_the_cell's_charge": {"+5": {"guest": 3.28, "nearest_neighbours": [{"element": "F", "count": 6, "mean_charge": -0.71, "in_the_perfect_crystal": -0.9}]}, "+2": {"guest": 1.43, "nearest_neighbours": [{"element": "F", "count": 3, "mean_charge": -0.79, "in_the_perfect_crystal": -0.9}]}, "+1": {"guest": 0.71, "nearest_neighbours": [{"element": "F", "count": 3, "mean_charge": -0.81, "in_the_perfect_crystal": -0.9}]}, "0": {"guest": 0.0, "nearest_neighbours": [{"element": "Mg", "count": 1, "mean_charge": 1.74, "in_the_perfect_crystal": 1.8}, {"element": "F", "count": 2, "mean_charge": -0.84, "in_the_perfect_crystal": -0.9}]}, "−1": {"guest": -0.74, "nearest_neighbours": [{"element": "Mg", "count": 1, "mean_charge": 1.75, "in_the_perfect_crystal": 1.8}, {"element": "F", "count": 1, "mean_charge": -0.8, "in_the_perfect_crystal": -0.9}]}, "−2": {"guest": -1.45, "nearest_neighbours": [{"element": "Mg", "count": 6, "mean_charge": 1.77, "in_the_perfect_crystal": 1.8}, {"element": "F", "count": 6, "mean_charge": -0.92, "in_the_perfect_crystal": -0.9}]}, "−3": {"guest": -2.16, "nearest_neighbours": [{"element": "Mg", "count": 6, "mean_charge": 1.76, "in_the_perfect_crystal": 1.8}, {"element": "F", "count": 6, "mean_charge": -0.93, "in_the_perfect_crystal": -0.9}]}}}, "second_code": {"method": "Our DFT code repeated the stable states in r²SCAN as single points on VASP's structures and spins, with its own PAW files and its own energies of the elements. It then searched each for a lower electronic state, with the spin free and the atoms held. The structures, the band edges, any change in a larger supercell and any hydrogen-like estimate are taken from the first calculation, so those aren't checked.", "levels_above_valence_band": {"(+5/+3)": {"VASP_eV": 0.9, "dft_eV": 1.06, "difference_as_percent_of_the_gap": 1.7}, "(+3/+2)": {"VASP_eV": 3.45, "dft_eV": 3.53, "difference_as_percent_of_the_gap": 0.8}, "(+2/+1)": {"VASP_eV": 4.55, "dft_eV": 4.61, "difference_as_percent_of_the_gap": 0.6}, "(+1/0)": {"VASP_eV": 6.21, "dft_eV": 6.22, "difference_as_percent_of_the_gap": 0.1}, "(0/−1)": {"VASP_eV": 6.83, "dft_eV": 6.8, "difference_as_percent_of_the_gap": -0.3}, "(−1/−2)": {"VASP_eV": 7.88, "dft_eV": 7.85, "difference_as_percent_of_the_gap": -0.2}, "(−2/−3)": {"VASP_eV": 8.34, "dft_eV": 8.31, "difference_as_percent_of_the_gap": -0.3}}, "formation_energy_from_the_elements_in_mid_gap": {"VASP_eV": 6.21, "dft_eV": 6.21, "difference_as_percent": 0.0}, "search_by_charge": {"+5": "It found no state more than 0.05 eV lower.", "+3": "It found no state more than 0.05 eV lower.", "+2": "It found no state more than 0.05 eV lower.", "+1": "It found no state more than 0.05 eV lower.", "0": "It found no state more than 0.05 eV lower.", "−1": "It found no state more than 0.05 eV lower.", "−2": "It found no state more than 0.05 eV lower.", "−3": "It found no state more than 0.05 eV lower."}}, "g0w0": {"method": "Our DFT code ran G₀W₀ from r²SCAN, without spin–orbit coupling, on the host's own cell, with a k-mesh of 5×3×3, and on the defect's closed shells, with the supercell's 78 sites and one k-point. A closed shell's quasiparticle gives the level with the atoms held, and our own code corrects that for the cell's size, taking its charge as a point. VASP's energy of the relaxation that follows is added where an electron leaves, and subtracted where one arrives. A level that takes several electrons at once is the mean of its steps. These levels weren't converged in the cell's size or checked against measurements, and a d or f level can depend strongly on the functional from which G₀W₀ starts.", "host's_gap_eV": 12.54, "levels": {"(+5/+3)": {"r²SCAN's_level_as_percent_of_HSE06's_gap": 9, "no_value_in_G₀W₀": "Some of the charge went to a band."}, "(+3/+2)": {"r²SCAN's_level_as_percent_of_HSE06's_gap": 36, "G₀W₀'s_level_above_its_valence_band_eV": 5.15, "as_percent_of_its_gap": 41, "steps": [{"from_charge": 3, "to_charge": 2, "G₀W₀'s_level_with_the_atoms_held_eV": 8.15, "change_in_a_larger_supercell_eV": 0.19}]}, "(+2/+1)": {"r²SCAN's_level_as_percent_of_HSE06's_gap": 48, "G₀W₀'s_level_above_its_valence_band_eV": 6.34, "as_percent_of_its_gap": 51, "steps": [{"from_charge": 1, "to_charge": 2, "G₀W₀'s_level_with_the_atoms_held_eV": 4.32, "r²SCAN's_relaxation_energy_eV": 2.0, "change_in_a_larger_supercell_eV": 0.01}]}, "(+1/0)": {"r²SCAN's_level_as_percent_of_HSE06's_gap": 66, "G₀W₀'s_level_above_its_valence_band_eV": 8.01, "as_percent_of_its_gap": 64, "steps": [{"from_charge": 1, "to_charge": 0, "G₀W₀'s_level_with_the_atoms_held_eV": 10.76, "r²SCAN's_relaxation_energy_eV": 2.68, "change_in_a_larger_supercell_eV": -0.07}]}, "(0/−1)": {"r²SCAN's_level_as_percent_of_HSE06's_gap": 72, "G₀W₀'s_level_above_its_valence_band_eV": 8.78, "as_percent_of_its_gap": 70, "steps": [{"from_charge": -1, "to_charge": 0, "G₀W₀'s_level_with_the_atoms_held_eV": 6.95, "r²SCAN's_relaxation_energy_eV": 1.87, "change_in_a_larger_supercell_eV": -0.05}]}, "(−1/−2)": {"r²SCAN's_level_as_percent_of_HSE06's_gap": 83, "G₀W₀'s_level_above_its_valence_band_eV": 10.0, "as_percent_of_its_gap": 80, "steps": [{"from_charge": -1, "to_charge": -2, "G₀W₀'s_level_with_the_atoms_held_eV": 12.95, "r²SCAN's_relaxation_energy_eV": 2.76, "further_fall_to_the_orientation_as_found_eV": 0.23, "note": "That relaxation is to the final state as relaxed again from its copy nearest the initial structure. The further fall is probably an artefact of this supercell and its k-point. It enters the level as a relaxation does, since the larger supercell's change counts from the orientation as found.", "change_in_a_larger_supercell_eV": 0.04, "doubt": "The guest has a host atom's site at a charge of −1 but not at −2, so this relaxation energy includes that rearrangement."}]}, "(−2/−3)": {"r²SCAN's_level_as_percent_of_HSE06's_gap": 88, "G₀W₀'s_level_above_its_valence_band_eV": 10.41, "as_percent_of_its_gap": 83, "steps": [{"from_charge": -3, "to_charge": -2, "G₀W₀'s_level_with_the_atoms_held_eV": 9.11, "r²SCAN's_relaxation_energy_eV": 1.46, "change_in_a_larger_supercell_eV": -0.16}]}}}}, "HSE06": {"method": {"name": "HSE06 supercell at one k-point, with the atoms relaxed from where r²SCAN left them after a search in PBEsol, and corrected for its size, with r²SCAN's changes of energy in a larger supercell of 192 atoms", "program": "Our DFT code, after the semilocal runs in VASP 6.6.1, with our own scripts for the search, the relaxations and the size correction", "known_error": "As it's run here, against 9 measured levels of interstitials (all in Si or Ge), this method was 0.13 eV off on average, or 12% of the gap (28% at worst), where guessing mid-gap is 26% off. Any that it didn't find in the gap (2) count as at its edge. That missed our pass mark, since it lacked over a fifth of the levels. It gave no value for 1 more. The tests of the method as it's run here weren't blind: the calculation, and our rules for which values count, were refined after results on those cases had been seen, though nothing was fitted to them."}, "values": {"host_band_gap_eV": 9.47, "stable_charges": [5, 3, 2, 1, 0, -1, -2, -3], "transition_levels": [{"charges": "+5/+3", "above_valence_band_eV": 1.16, "below_conduction_band_eV": 8.31}, {"charges": "+3/+2", "above_valence_band_eV": 3.64, "below_conduction_band_eV": 5.83}, {"charges": "+2/+1", "above_valence_band_eV": 4.59, "below_conduction_band_eV": 4.88}, {"charges": "+1/0", "above_valence_band_eV": 6.31, "below_conduction_band_eV": 3.15}, {"charges": "0/-1", "above_valence_band_eV": 6.81, "below_conduction_band_eV": 2.66}, {"charges": "-1/-2", "above_valence_band_eV": 7.97, "below_conduction_band_eV": 1.49}, {"charges": "-2/-3", "above_valence_band_eV": 8.3, "below_conduction_band_eV": 1.17}]}}, "DD-RSH-CAM": {"method": {"name": "DD-RSH-CAM supercell at one k-point, with the atoms relaxed from where r²SCAN left them after a search in PBEsol, and corrected for its size, with r²SCAN's changes of energy in a larger supercell of 192 atoms", "program": "Our DFT code, after the semilocal runs in VASP 6.6.1, with our own scripts for the search, the relaxations and the size correction", "known_error": "As it's run here, against 9 measured levels of interstitials (all in Si or Ge), this method was 0.23 eV off on average, or 20% of the gap (54% at worst), and mostly too high, where guessing mid-gap is 26% off. Any that it didn't find in the gap (2) count as at its edge. That missed our pass mark, since it lacked over a fifth of the levels. It gave no value for 1 more. The tests of the method as it's run here weren't blind: the calculation, and our rules for which values count, were refined after results on those cases had been seen, though nothing was fitted to them."}, "values": {"host_band_gap_eV": 14.21, "stable_charges": [5, 3, 2, 1, 0, -1, -2, -3], "transition_levels": [{"charges": "+5/+3", "above_valence_band_eV": 4.85, "below_conduction_band_eV": 9.36}, {"charges": "+3/+2", "above_valence_band_eV": 7.09, "below_conduction_band_eV": 7.12}, {"charges": "+2/+1", "above_valence_band_eV": 7.68, "below_conduction_band_eV": 6.53}, {"charges": "+1/0", "above_valence_band_eV": 9.47, "below_conduction_band_eV": 4.75}, {"charges": "0/-1", "above_valence_band_eV": 10.25, "below_conduction_band_eV": 3.96}, {"charges": "-1/-2", "above_valence_band_eV": 11.37, "below_conduction_band_eV": 2.84}, {"charges": "-2/-3", "above_valence_band_eV": 11.82, "below_conduction_band_eV": 2.4}]}}}, "formation_energy_from_the_elements_in_mid_gap": {"about": "The guest comes from its element at 0 K, and any atom that it replaces returns to its own, so no compound limits their chemical potentials. The Fermi level is in the middle of HSE06's gap, and each method has its own lowest charge there. The elements have r²SCAN's structures and magnetic orders in each method, but for weak moments and moves worth under 0.05 eV, and any change that r²SCAN found in a larger supercell is added in each. Unless it's noted otherwise, the r²SCAN and rev-vdW-DF2 values are VASP's, shifted by our DFT code's difference from it on single points in r²SCAN. The HSE06 value comes from the same code and supercells as its levels, with no dispersion forces. The rev-vdW-DF2 value comes from single points in VASP on r²SCAN's structures and spins, at each charge within 0.5 eV of the lowest in r²SCAN. HSE06's and rev-vdW-DF2's formation energies haven't been checked against measurements.", "r²SCAN": {"program": "VASP, shifted towards our DFT code", "charge": 1, "energy_eV": 6.21}, "HSE06": {"program": "our DFT code", "charge": 1, "energy_eV": 6.27, "by_charge_with_fermi_level_at_valence_band_top_eV": {"+5": -9.01, "+3": -6.69, "+2": -3.05, "+1": 1.54, "0": 7.85, "−1": 14.66, "−2": 22.63, "−3": 30.93}}, "rev-vdW-DF2": {"program": "VASP, shifted towards our DFT code", "charge": 1, "energy_eV": 6.04}, "agreement": {"on_the_sign": "they agree", "spread_eV": 0.23, "spread_as_percent_of_the_mean_size": 4}}, "explaining_quantities": {"about": "These are for the first supercell, and the charges that came out stable, except those whose energy is only an estimate. Each functional relaxes from the last one's structure, and stops once it's predicted to gain under 8 meV more (16 in r²SCAN, after its first step), so distances may be a few hundredths of an Å off its own minimum, or still the last one's. One k-point can split bonds that should be equal, by as much as 6% for a soft centre in a narrow gap, and so a splitting of that size doesn't show a real distortion. A guest's move off its site may be false too. Orbitals are Kohn–Sham ones at the supercell's one k-point, which misses the band edges, and count from that functional's own valence-band top with no correction for the cell's charge, so they aren't transition levels. The nearest atoms needn't all be bonded.", "host_band_edges_on_r²SCAN's_structure_with_the_mean_potentials_aligned": {"r²SCAN": {"valence_band_top_eV": 0.0, "conduction_band_bottom_eV": 8.05}, "HSE06": {"valence_band_top_eV": -1.13, "conduction_band_bottom_eV": 8.34}}, "host_static_permittivity_in_r²SCAN_principal_values": [4.6, 5.4, 5.4], "r²SCAN": {"moments_and_shares": "within VASP's atomic spheres", "by_charge": {"+5": {"nearest_atoms_Å": {"F": [1.75, 1.75, 1.75, 1.75, 1.75, 1.75]}, "largest_move_of_a_host_atom_Å": 1.82, "the_cell's_moment_μB": 0, "highest_filled_orbital": {"eV": -0.13, "percent_on_the_guest": 0}, "lowest_empty_orbital": {"eV": 4.25, "percent_on_the_guest": 40}}, "+2": {"nearest_atoms_Å": {"F": [1.9, 1.98, 2.0, 2.7]}, "largest_move_of_a_host_atom_Å": 1.99, "the_cell's_moment_μB": 1, "moment_on_the_guest_μB": 0.46, "highest_filled_orbital": {"eV": 3.16, "percent_on_the_guest": 65}, "lowest_empty_orbital": {"eV": 5.1, "percent_on_the_guest": 70}}, "+1": {"nearest_atoms_Å": {"F": [1.97, 2.04, 2.06], "Mg": [2.52]}, "largest_move_of_a_host_atom_Å": 1.4, "the_cell's_moment_μB": 0, "highest_filled_orbital": {"eV": 4.01, "percent_on_the_guest": 66}, "lowest_empty_orbital": {"eV": 6.83, "percent_on_the_guest": 64}}, "0": {"nearest_atoms_Å": {"F": [2.04, 2.08, 2.62], "Mg": [2.46]}, "largest_move_of_a_host_atom_Å": 1.2, "the_cell's_moment_μB": 1, "moment_on_the_guest_μB": 0.41, "highest_filled_orbital": {"eV": 4.51, "percent_on_the_guest": 65}, "lowest_empty_orbital": {"eV": 6.35, "percent_on_the_guest": 67}}, "-1": {"nearest_atoms_Å": {"F": [1.92], "Mg": [2.33, 2.38, 2.39]}, "largest_move_of_a_host_atom_Å": 1.88, "the_cell's_moment_μB": 0, "highest_filled_orbital": {"eV": 5.02, "percent_on_the_guest": 68}, "lowest_empty_orbital": {"eV": 7.69, "percent_on_the_guest": 57}}, "-2": {"nearest_atoms_Å": {"Mg": [2.44, 2.45, 2.71, 2.71, 2.87, 2.87], "F": [2.72, 2.74, 2.81, 2.82, 2.84, 2.86]}, "largest_move_of_a_host_atom_Å": 1.16, "the_cell's_moment_μB": 1, "moment_on_the_guest_μB": 0.37, "highest_filled_orbital": {"eV": 4.91, "percent_on_the_guest": 61}, "lowest_empty_orbital": {"eV": 6.16, "percent_on_the_guest": 66}}, "-3": {"nearest_atoms_Å": {"Mg": [2.39, 2.42, 2.65, 2.66, 2.68, 2.71], "F": [2.86, 2.86, 2.89, 2.9, 2.91, 2.91]}, "largest_move_of_a_host_atom_Å": 1.19, "the_cell's_moment_μB": 0, "highest_filled_orbital": {"eV": 5.44, "percent_on_the_guest": 67}, "lowest_empty_orbital": {"eV": 9.01, "percent_on_the_guest": 4}}}}, "HSE06": {"moments_and_shares": "Hirshfeld's and Voronoi's, in our DFT code", "by_charge": {"+5": {"nearest_atoms_Å": {"F": [1.73, 1.73, 1.73, 1.73, 1.74, 1.74]}, "largest_move_of_a_host_atom_Å": 1.81, "the_cell's_moment_μB": 0, "highest_filled_orbital": {"eV": -0.14, "percent_on_the_guest": 0}, "lowest_empty_orbital": {"eV": 6.5, "percent_on_the_guest": 32}}, "+2": {"nearest_atoms_Å": {"F": [1.89, 1.95, 1.98, 2.69]}, "largest_move_of_a_host_atom_Å": 1.99, "the_cell's_moment_μB": 1, "moment_on_the_guest_μB": 0.68, "highest_filled_orbital": {"eV": 3.87, "percent_on_the_guest": 60}, "lowest_empty_orbital": {"eV": 6.74, "percent_on_the_guest": 60}}, "+1": {"nearest_atoms_Å": {"F": [1.95, 2.02, 2.03], "Mg": [2.54]}, "largest_move_of_a_host_atom_Å": 1.4, "the_cell's_moment_μB": 0, "highest_filled_orbital": {"eV": 4.66, "percent_on_the_guest": 59}, "lowest_empty_orbital": {"eV": 8.54, "percent_on_the_guest": 51}}, "0": {"nearest_atoms_Å": {"F": [2.02, 2.06, 2.58], "Mg": [2.47]}, "largest_move_of_a_host_atom_Å": 1.2, "the_cell's_moment_μB": 1, "moment_on_the_guest_μB": 0.65, "highest_filled_orbital": {"eV": 5.32, "percent_on_the_guest": 60}, "lowest_empty_orbital": {"eV": 7.97, "percent_on_the_guest": 56}}, "-1": {"nearest_atoms_Å": {"F": [1.9], "Mg": [2.33, 2.38, 2.41]}, "largest_move_of_a_host_atom_Å": 1.86, "the_cell's_moment_μB": 0, "highest_filled_orbital": {"eV": 5.72, "percent_on_the_guest": 59}, "lowest_empty_orbital": {"eV": 9.39, "percent_on_the_guest": 44}}, "-2": {"nearest_atoms_Å": {"Mg": [2.45, 2.45, 2.7, 2.71, 2.87, 2.89], "F": [2.72, 2.73, 2.81, 2.81, 2.83, 2.84]}, "largest_move_of_a_host_atom_Å": 1.15, "the_cell's_moment_μB": 1, "moment_on_the_guest_μB": 0.64, "highest_filled_orbital": {"eV": 5.59, "percent_on_the_guest": 55}, "lowest_empty_orbital": {"eV": 7.65, "percent_on_the_guest": 56}}, "-3": {"nearest_atoms_Å": {"Mg": [2.39, 2.42, 2.64, 2.65, 2.68, 2.69], "F": [2.84, 2.86, 2.88, 2.89, 2.9, 2.91]}, "largest_move_of_a_host_atom_Å": 1.18, "the_cell's_moment_μB": 0, "highest_filled_orbital": {"eV": 6.12, "percent_on_the_guest": 57}, "lowest_empty_orbital": {"eV": 10.42, "percent_on_the_guest": 2}}}}, "DD-RSH-CAM": {"moments_and_shares": "Hirshfeld's and Voronoi's, in our DFT code", "by_charge": {"+5": {"nearest_atoms_Å": {"F": [1.69, 1.69, 1.7, 1.7, 1.7, 1.7]}, "largest_move_of_a_host_atom_Å": 1.8, "the_cell's_moment_μB": 0, "highest_filled_orbital": {"eV": -0.14, "percent_on_the_guest": 0}, "lowest_empty_orbital": {"eV": 12.76, "percent_on_the_guest": 29}}, "+2": {"nearest_atoms_Å": {"F": [1.84, 1.95, 1.98, 2.74]}, "largest_move_of_a_host_atom_Å": 2.01, "the_cell's_moment_μB": 1, "moment_on_the_guest_μB": 0.69, "highest_filled_orbital": {"eV": 5.03, "percent_on_the_guest": 63}, "lowest_empty_orbital": {"eV": 11.41, "percent_on_the_guest": 60}}, "+1": {"nearest_atoms_Å": {"F": [1.93, 2.02, 2.03], "Mg": [2.56]}, "largest_move_of_a_host_atom_Å": 1.41, "the_cell's_moment_μB": 0, "highest_filled_orbital": {"eV": 6.15, "percent_on_the_guest": 61}, "lowest_empty_orbital": {"eV": 13.33, "percent_on_the_guest": 50}}, "0": {"nearest_atoms_Å": {"F": [1.99, 2.06, 2.65], "Mg": [2.5]}, "largest_move_of_a_host_atom_Å": 1.25, "the_cell's_moment_μB": 1, "moment_on_the_guest_μB": 0.68, "highest_filled_orbital": {"eV": 6.89, "percent_on_the_guest": 60}, "lowest_empty_orbital": {"eV": 12.78, "percent_on_the_guest": 56}}, "-1": {"nearest_atoms_Å": {"F": [1.84], "Mg": [2.32, 2.4, 2.41]}, "largest_move_of_a_host_atom_Å": 1.86, "the_cell's_moment_μB": 0, "highest_filled_orbital": {"eV": 7.45, "percent_on_the_guest": 60}, "lowest_empty_orbital": {"eV": 14.36, "percent_on_the_guest": 38}}, "-2": {"nearest_atoms_Å": {"Mg": [2.47, 2.47, 2.72, 2.73, 2.93, 2.93], "F": [2.74, 2.75, 2.83, 2.83, 2.84, 2.85]}, "largest_move_of_a_host_atom_Å": 1.19, "the_cell's_moment_μB": 1, "moment_on_the_guest_μB": 0.67, "highest_filled_orbital": {"eV": 7.4, "percent_on_the_guest": 57}, "lowest_empty_orbital": {"eV": 12.49, "percent_on_the_guest": 56}}, "-3": {"nearest_atoms_Å": {"Mg": [2.42, 2.43, 2.66, 2.68, 2.71, 2.73], "F": [2.86, 2.87, 2.88, 2.89, 2.9, 2.9]}, "largest_move_of_a_host_atom_Å": 1.2, "the_cell's_moment_μB": 0, "highest_filled_orbital": {"eV": 8.17, "percent_on_the_guest": 59}, "lowest_empty_orbital": {"eV": 15.2, "percent_on_the_guest": 2}}}}}, "structure": {"host": {"relaxed_in": "r²SCAN", "relaxed_by": "our DFT code", "cell": {"a": 4.619, "c": 3.045}, "sites": [["Mg", "2a", 0, 0, 0], ["F", "4f", 0.303, 0.303, 0]], "starting_structure": "a measured one from the Crystallography Open Database"}, "defect_in_r²SCAN": {"supercell_vectors_Å": [[9.239, 0.0, -3.045], [0.0, 4.619, -9.134], [4.619, 9.239, 0.0]], "the_16_nearest_atoms_from_the_guest_by_charge_Å": {"+5": [["F", -1.44, 0.99, 0.01], ["F", 1.44, -0.99, -0.01], ["F", 0.74, 1.0, -1.23], ["F", -0.74, -1.01, 1.23], ["F", 0.74, 0.99, 1.24], ["F", -0.74, -0.99, -1.25], ["Mg", -2.64, 0.02, 1.6], ["Mg", 2.64, -0.02, -1.61], ["Mg", 2.67, -0.03, 1.67], ["Mg", -2.67, 0.03, -1.68], ["F", 3.17, 0.91, 0.03], ["F", -3.17, -0.92, -0.03], ["F", -1.54, 0.97, 2.91], ["F", 1.54, -0.97, -2.92], ["F", 1.5, -0.93, 2.96], ["F", -1.49, 0.93, -2.97]], "+3": [["F", 0.68, 1.71, -0.01], ["F", 0.27, -0.5, 1.84], ["F", 0.25, -0.52, -1.84], ["F", 1.87, -0.67, -0.01], ["F", -2.2, -1.26, 0.01], ["F", -1.89, 1.22, 1.43], ["F", -1.89, 1.21, -1.45], ["F", 0.49, -2.65, 0.01], ["Mg", -2.97, 0.43, 0.0], ["Mg", 1.54, -2.09, 1.66], ["Mg", 1.47, -2.14, -1.66], ["Mg", -0.93, 0.47, 3.12], ["Mg", -0.94, 0.45, -3.14], ["F", 2.82, 1.3, -1.5], ["F", 2.84, 1.32, 1.49], ["F", 0.51, 1.83, -3.0]], "+2": [["F", -0.47, 1.85, 0.0], ["F", -0.11, -0.7, -1.85], ["F", -0.13, -0.71, 1.86], ["F", 2.29, -1.43, -0.01], ["F", -0.41, -2.76, 0.0], ["F", 2.03, 1.13, 1.55], ["F", 2.04, 1.12, -1.55], ["F", -2.49, -1.29, 0.06], ["Mg", 2.91, 0.33, 0.01], ["Mg", -1.53, -2.17, -1.56], ["Mg", -1.49, -2.2, 1.59], ["F", -2.71, 1.1, -1.48], ["F", -2.71, 1.11, 1.48], ["Mg", 1.01, 0.32, -3.12], ["Mg", 1.0, 0.31, 3.12], ["Mg", -1.48, 2.68, 1.58]], "+1": [["F", -0.36, 1.93, 0.02], ["F", 0.12, -0.78, -1.88], ["F", 0.08, -0.77, 1.91], ["Mg", 2.46, 0.54, 0.01], ["F", -0.27, -2.79, 0.02], ["F", -2.52, -1.46, 0.06], ["F", 2.63, -1.31, 0.01], ["Mg", -1.38, -2.12, -1.51], ["Mg", -1.37, -2.16, 1.58], ["F", 2.17, 1.25, -1.72], ["F", 2.16, 1.25, 1.75], ["F", -2.58, 1.14, -1.48], ["F", -2.62, 1.17, 1.54], ["Mg", 1.15, 0.31, -3.13], ["Mg", 1.13, 0.3, 3.15], ["Mg", -1.34, 2.68, -1.57]], "0": [["F", -0.03, 1.92, -0.7], ["F", 0.35, -1.4, 1.49], ["Mg", 2.4, 0.31, -0.44], ["F", 0.23, -1.09, -2.37], ["Mg", -1.14, 2.33, 1.05], ["F", -2.26, -1.72, -0.48], ["Mg", 1.26, -0.04, 2.62], ["F", 2.43, 0.95, 1.36], ["F", -0.16, 1.4, 2.62], ["Mg", -1.2, -2.52, 1.06], ["F", -2.67, 1.04, 1.12], ["F", 2.81, -1.52, -0.48], ["F", -2.43, 0.88, -2.0], ["F", -0.17, -3.24, -0.48], ["F", 2.29, 0.95, -2.21], ["Mg", -1.13, -2.39, -2.01]], "-1": [["F", 1.21, 1.49, -0.14], ["Mg", -1.63, 1.66, 0.07], ["Mg", 1.28, -1.23, -1.59], ["Mg", 1.22, -1.14, 1.72], ["F", 2.14, -2.0, 0.09], ["F", -0.23, -2.57, -1.49], ["F", -0.26, -2.5, 1.64], ["F", -0.48, 2.48, 1.63], ["F", -0.59, 2.54, -1.51], ["F", -2.51, 0.7, -1.55], ["F", -2.47, 0.68, 1.65], ["F", 2.57, 0.32, 1.69], ["F", -2.54, -1.77, 0.06], ["F", 2.67, 0.19, -1.61], ["F", 0.19, -0.08, -3.13], ["F", 0.16, -0.1, 3.23]], "-2": [["Mg", 2.44, 0.15, 0.0], ["Mg", -2.45, -0.15, 0.01], ["Mg", 0.01, 2.27, -1.47], ["Mg", -0.02, -2.27, 1.48], ["F", -1.66, -1.28, -1.74], ["F", 1.66, 1.29, 1.75], ["F", 1.43, -2.42, -0.06], ["F", -1.44, 2.43, 0.05], ["F", 1.81, 1.31, -1.74], ["F", -1.84, -1.32, 1.75], ["Mg", -0.05, 2.43, 1.53], ["Mg", 0.04, -2.44, -1.52], ["F", 0.92, 3.29, 0.01], ["F", -0.93, -3.3, -0.01], ["F", 0.91, -1.39, -3.01], ["F", -0.88, 1.35, -3.04]], "-3": [["Mg", 2.39, 0.18, 0.0], ["Mg", -2.41, -0.19, -0.06], ["Mg", -0.02, -2.23, 1.44], ["Mg", -0.01, 2.21, -1.48], ["Mg", -0.05, 2.27, 1.43], ["Mg", 0.04, -2.27, -1.48], ["F", 1.47, -2.45, -0.04], ["F", -1.49, 2.44, -0.04], ["F", 1.85, 1.35, -1.77], ["F", 1.85, 1.4, 1.74], ["F", -1.84, -1.37, -1.8], ["F", -1.91, -1.39, 1.7], ["F", 0.9, 3.3, -0.03], ["F", -0.92, -3.3, -0.04], ["F", -0.94, 1.39, 3.04], ["F", 0.89, -1.37, 3.07]]}}}, "notes": {"on all the methods": ["Charges from +5 to −3 were calculated, in a supercell of 78 atoms whose images lie 9.7 Å apart. There, at one mean-value k-point, away from Γ, VASP relaxed 169 defect structures with PBEsol, and then, with r²SCAN, the best at each charge that the defect held. A relaxation stops, often at its first step in the second functional, once it is predicted to gain under 4 meV more in the first or 8 meV in the second (16 after its first step), and that gain is counted. One that runs out of steps may have up to 50 meV left. The size correction (after Kumagai and Oba) uses a static permittivity of 4.6 to 5.4 by axis. Of the structures in PBEsol, 108 began from random places, at charges of +5, +4, +3, +2, +1, 0, −1, −2 and −3, and three of these came to no usable end. Where PBEsol left other forms near the best there, the lowest few were relaxed in r²SCAN too. Last, 13 in PBEsol began from the best structure of a nearby charge. That stage, with its finds carried to nearby charges, lowered the first supercell's own state by 0.39 eV at +3, 0.18 eV at 0 and 0.08 eV at −1. Since the first supercell's size can decide between close structures, two more of them, at charges of +2 and −3, were relaxed in r²SCAN in a larger one too. No clearly lower state came of that.", "Only its likeliest places and some random ones were calculated, so a lower one may have been missed.", "A guest that takes a host atom's site, and leaves that atom between the others, can count as this defect too, but the search often misses such forms. The values aren't compared with those of the two as separate defects, which may cost less.", "At a charge of −1 it has in effect taken one F's site in the first supercell, so the atom without a site is the host's.", "Only the nearest neighbours are listed, so longer bonds may be left out.", "Every value leaves out spin–orbit coupling, which in r²SCAN hardly changes the host's gap.", "The host was relaxed with its symmetry kept. On a coarser k-mesh that both codes took, VASP's gap with the supercell's PAW files differs from our DFT code's in HSE06 by −0.035 eV (−0.4%), and in DD-RSH-CAM by −0.087 eV (−0.6%). The conduction-band bottom is set by our DFT code's gap, so depths below it from VASP's cells would change by as much against VASP's own.", "DD-RSH-CAM's share of exact exchange comes from the electronic permittivity in r²SCAN, and wasn't made self-consistent. Fitted to the screening in the random-phase approximation on r²SCAN's bands, its inverse range is 1.53 Å⁻¹.", "The search can still miss a lower structure. In 91 settled defects of a random sample, twelve further random starting structures at each charge that they held lowered the least energy at some Fermi level by over 0.1 eV in 11, in r²SCAN's first supercell. The median of those falls was 0.4 eV (17% of the gap), and the largest 1.9 eV. Counting unstable charges too, 27 of 424 states fell by over 0.1 eV. This record's values include no such further random structures.", "At a charge of +3, 0 and −1, the stage with random starts replaced the search's earlier state, for a gain of under 0.5 eV. That earlier state didn't go on to any larger supercell or hybrid, where it could be the lower. ", "To scale any error here, 0.1 eV is 1.1% of this crystal's gap in HSE06. The tests and other runs of ours that the methods' notes cite mostly used earlier builds of the programs."], "on r²SCAN": ["Aligned by the mean electrostatic potential, HSE06's valence-band top lies 1.13 eV below r²SCAN's, and its conduction-band bottom 0.29 eV above r²SCAN's, whose gap is 8.05 eV with the supercell's settings. Unless it is said below, a deep level stays put while those edges move, so its depth changes by that edge's shift.", "With r²SCAN, VASP also relaxed the states that are stable or nearly so in a larger supercell, of 192 atoms whose images lie 13.1 Å apart, and corrected them likewise. That changed their energies by −0.58 eV at +5, −0.44 eV at +4, −0.11 eV at +3, +0.08 eV at +2, +0.10 eV at +1, +0.03 eV at 0, −0.02 eV at −1, +0.02 eV at −2 and −0.14 eV at −3. The results include those changes, while the structures and the relaxation that follows a capture are the first cell's. Any other charge takes the change of the nearest one that was repeated. Counting from the valence-band top, the first cell alone gave (+5/+3) at 0.66 eV; (+3/+2) at 3.26 eV; (+2/+1) at 4.54 eV; (+1/0) at 6.28 eV; (0/−1) at 6.88 eV; (−1/−2) at 7.83 eV; (−2/−3) at 8.50 eV. A still larger cell might move (+5/+3), (+3/+2) and (−2/−3) by up to as much again, either way.", "The level (+5/+3) takes more than one electron at once (negative U), and there the charge +4 lies 0.32 eV higher.", "At a charge of −3, it has 6 Mg at 2.39 to 2.71 Å and 6 F at 2.86 to 2.91 Å, and 2 F atoms have moved 1.2 Å away from it. At a charge of −2, with one unpaired electron and 70% of the atoms' spin on one As, it has 6 Mg at 2.44 to 2.87 Å and 6 F at 2.72 to 2.86 Å, and 2 F atoms have moved 1.2 Å away from it.", "At a charge of +2 the defect can capture an electron from the conduction-band bottom, which frees 4.91 eV. The atoms then move, by 4.8 amu^½ Å in mass-weighted distance, and give 2.03 eV to phonons, so the emission peaks at 2.89 eV. Of that relaxation, 0.64 eV is the correction for the cell's size, mostly for the ions' polarisation beyond it. The motion and its forces are only those within the cell. By the forces that set off that motion, the phonons' mean energy is 50 meV, and so the Huang–Rhys factor is 41. That makes the band 0.75 eV wide at half its height in the cold, and 0.87 eV at 300 K. The two states' parabolas cross 1.0 eV up, which is the classical barrier to capture without light. Any error in HSE06's gap passes into these energies. Stiff modes rule the phonons' mean energy, so the Huang–Rhys factor is a lower bound. In our tests of an earlier version of this method in GaN, emission peaks were 0.15 to 0.9 eV too low, or 4 to 26% of its gap.", "At a charge of +5 the correction for the cell's size is 9.6 eV. It takes the charge as a point, and hasn't been tested here at so high a charge, so what rests on that state is less sure than usual.", "With the Fermi level less than 2.18 eV above the valence-band top its energy is below zero, so it would form until it had pushed the Fermi level back.", "The size correction reaches 9.6 eV in the first supercell, so the energy at a charge of +5, +4, +3, +2 and −3 is less sure. The level (+5/+3) lies inside r²SCAN's own valence band, and would leave the gap if it moved with that edge to HSE06's. By this method, the last hole at a charge of +5 is bound hardly more deeply, if at all, than one that traps itself in the perfect crystal, which gains 1.42 eV with its self-interaction avoided. So it may belong or pass to the host, and that charge may not be stable. Its structure at a charge of +5, +3 and +2 isn't described here, and may differ by bonds that are broken or made. HSE06 often makes so wide a gap too narrow, by a few tenths of an eV or, in the widest, by over 2 eV, so levels may lie further from one edge or both than is given, and one just inside the true gap may be missed. The edges' error also passes into the formation energies of charged states, and of those with a shallow or localised carrier.", "The chemical potentials rest on energies at 0 K in r²SCAN, by our DFT code, of the elements, the host and any competing phases, each relaxed within its symmetry and searched for lower magnetic states in small cells. Those phases were picked from lists of known and predicted crystals by earlier calculations and learned potentials' estimates, so one may have been missed. Unmeasured cells that seem to be only the host with a little of the guest weren't counted."], "on HSE06": ["Our DFT code then relaxed the perfect cell and nine of the defect's structures in HSE06, on the same lattice. The perfect cell's atoms hardly moved. The valence-band top and the gap of 9.47 eV are HSE06's by our DFT code for the crystal's own cell, whose atoms were relaxed likewise, but on a k-mesh and with its symmetry kept. That hardly changed the gap.", "At each structure's end our DFT code searched for a lower electronic state, with the net spin free. The atoms were held in that search, so it can miss a state that is lower only once they have moved. For the states that count it found none more than 0.03 eV lower.", "With r²SCAN, VASP also relaxed the states that are stable or nearly so in a larger supercell, of 192 atoms whose images lie 13.1 Å apart, and corrected them likewise. That changed their energies by −0.58 eV at +5, −0.44 eV at +4, −0.11 eV at +3, +0.08 eV at +2, +0.10 eV at +1, +0.03 eV at 0, −0.02 eV at −1, +0.02 eV at −2 and −0.14 eV at −3. HSE06 wasn't run in that cell, and its energies at those charges are given the same changes. A still larger cell might move a level by up to as much again, either way. Any other charge takes the change of the nearest one that was repeated.", "As the Fermi level rises through the gap, the defect's charge goes from +5 to +3, then +2, then +1, then 0, then −1, then −2, then −3. (+5/+3) lies 1.16 eV above the valence-band top and 8.31 eV below the conduction-band bottom.", "Counting from the valence-band top, the study from r²SCAN's energies, in the same gap, has (+5/+3) at 0.90 eV; (+3/+2) at 3.45 eV; (+2/+1) at 4.55 eV; (+1/0) at 6.21 eV; (0/−1) at 6.83 eV; (−1/−2) at 7.88 eV; (−2/−3) at 8.34 eV.", "At a charge of −3, it has 6 Mg at 2.39 to 2.69 Å and 6 F at 2.84 to 2.91 Å, and 2 F atoms have moved 1.2 Å away from it. At a charge of −2, with one unpaired electron and 64% of the atoms' spin on one As, it has 6 Mg at 2.45 to 2.89 Å and 6 F at 2.72 to 2.84 Å, and 2 F atoms have moved 1.1 Å away from it. At a charge of −1, it has 1 F at 1.90 Å, and one F atom has moved 1.9 Å away from it. At a charge of +1, it has 3 F at 1.95 to 2.03 Å, and one Mg atom has moved 1.4 Å away from it.", "The defect's own relaxation in HSE06 gained 0.03 eV at +5, 0.01 eV at +4, 0.03 eV at +3, 0.01 eV at +2, 0.01 eV at +1, 0.02 eV at 0, 0.01 eV at −1, 0.01 eV at −2 and 0.01 eV at −3.", "Of that relaxation, 0.62 eV is the correction for the cell's size, mostly for the ions' polarisation beyond it. The motion and its forces are only those within the cell. By the forces that set off that motion, the phonons' mean energy is 51 meV, and so the Huang–Rhys factor is 41. That makes the band 0.78 eV wide at half its height in the cold, and 0.89 eV at 300 K. The two states' parabolas cross 0.90 eV up, which is the classical barrier to capture without light. Any error in HSE06's gap passes into these energies. Stiff modes rule the phonons' mean energy, so the Huang–Rhys factor is a lower bound. This hybrid's light, as it's calculated here, wasn't checked against measurement.", "At a charge of +5 the correction for the cell's size is 8.3 eV. It takes the charge as a point, and hasn't been tested here at so high a charge, so what rests on that state is less sure than usual.", "In the study in r²SCAN, the last hole at a charge of +5 is bound hardly more deeply, if at all, than one that traps itself in the perfect crystal, which gains 1.42 eV with its self-interaction avoided. So it may belong or pass to the host, and that charge may not be stable. HSE06 often makes so wide a gap too narrow, by a few tenths of an eV or, in the widest, by over 2 eV, so levels may lie further from one edge or both than is given, and one just inside the true gap may be missed."], "on DD-RSH-CAM": ["Our DFT code then relaxed the perfect cell and nine of the defect's structures in DD-RSH-CAM, on the same lattice. The perfect cell's atoms moved by up to 0.01 Å, which gained 0.03 eV, and the defect's structures were given the same moves beforehand. The valence-band top and the gap of 14.21 eV are DD-RSH-CAM's by our DFT code for the crystal's own cell, whose atoms were relaxed likewise, but on a k-mesh and with its symmetry kept. That widened the gap by 0.01 eV. DD-RSH-CAM's share of exact exchange falls from 100% at short range to 51% at long range, which is the inverse of the crystal's electronic permittivity, and is half way between at 0.3 Å.", "At each structure's end our DFT code searched for a lower electronic state, with the net spin free. The atoms were held in that search, so it can miss a state that is lower only once they have moved. For the states that count it found none more than 0.03 eV lower.", "With r²SCAN, VASP also relaxed the states that are stable or nearly so in a larger supercell, of 192 atoms whose images lie 13.1 Å apart, and corrected them likewise. That changed their energies by −0.58 eV at +5, −0.44 eV at +4, −0.11 eV at +3, +0.08 eV at +2, +0.10 eV at +1, +0.03 eV at 0, −0.02 eV at −1, +0.02 eV at −2 and −0.14 eV at −3. DD-RSH-CAM wasn't run in that cell, and its energies at those charges are given the same changes. A still larger cell might move a level by up to as much again, either way. Any other charge takes the change of the nearest one that was repeated.", "As the Fermi level rises through the gap, the defect's charge goes from +5 to +3, then +2, then +1, then 0, then −1, then −2, then −3. (+5/+3) lies 4.85 eV above the valence-band top and 9.36 eV below the conduction-band bottom.", "Counting from the valence-band top, the study from r²SCAN's energies, in HSE06's gap of 9.5 eV, has (+5/+3) at 0.90 eV; (+3/+2) at 3.45 eV; (+2/+1) at 4.55 eV; (+1/0) at 6.21 eV; (0/−1) at 6.83 eV; (−1/−2) at 7.88 eV; (−2/−3) at 8.34 eV. That puts (+5/+3) 8.57 eV, (+3/+2) 6.01 eV, (+2/+1) 4.91 eV, (+1/0) 3.25 eV, (0/−1) 2.64 eV, (−1/−2) 1.59 eV and (−2/−3) 1.13 eV below HSE06's conduction-band bottom.", "At a charge of −3, it has 6 Mg at 2.42 to 2.73 Å and 6 F at 2.86 to 2.90 Å, and 2 F atoms have moved 1.2 Å away from it. At a charge of −2, with one unpaired electron and 67% of the atoms' spin on one As, it has 6 Mg at 2.47 to 2.93 Å and 6 F at 2.74 to 2.85 Å, and 2 F atoms have moved 1.2 Å away from it.", "The defect's own relaxation in DD-RSH-CAM gained 0.52 eV at +5, 0.27 eV at +4, 0.33 eV at +3, 0.12 eV at +2, 0.08 eV at +1, 0.09 eV at 0, 0.08 eV at −1, 0.11 eV at −2 and 0.11 eV at −3.", "Of that relaxation, 0.60 eV is the correction for the cell's size, mostly for the ions' polarisation beyond it. The motion and its forces are only those within the cell. By the forces that set off that motion, the phonons' mean energy is 53 meV, and so the Huang–Rhys factor is 71. The two states' parabolas cross 0.76 eV up, which is the classical barrier to capture without light. Any error in DD-RSH-CAM's gap passes into these energies. Stiff modes rule the phonons' mean energy, so the Huang–Rhys factor is a lower bound. This hybrid's light, as it's calculated here, wasn't checked against measurement.", "At a charge of +5 the correction for the cell's size is 8.4 eV. It takes the charge as a point, and hasn't been tested here at so high a charge, so what rests on that state is less sure than usual.", "In the study in r²SCAN, the last hole at a charge of +5 is bound hardly more deeply, if at all, than one that traps itself in the perfect crystal, which gains 1.42 eV with its self-interaction avoided. So it may belong or pass to the host, and that charge may not be stable. In our tests on seven alkali halides, DD-RSH-CAM's gap was within 0.45 eV of the measured one in five, and 0.8 and 1.3 eV too wide in the two fluorides. So this gap may be too wide, and levels may lie nearer one edge or both than is given."]}, "run_times": ["HSE06 single point, with a search for lower states, in our DFT code, 2 runs (78 to 79 atoms): 132 to 225 s each on 8 vCPUs (AMD EPYC).", "HSE06 relaxation, with a search for lower states, in our DFT code, 10 runs (78 to 79 atoms): 119 to 1,188 s each on 8 vCPUs (AMD EPYC, Intel Xeon).", "HSE06 band edges of the host in our DFT code (6 atoms): 5 s on 16 vCPUs (AMD EPYC).", "HSE06 relaxation of the host's own cell in our DFT code (6 atoms): 10 s on 8 vCPUs (AMD EPYC).", "HSE06 band edges of the host in our DFT code (6 atoms): 11 s on 8 vCPUs (AMD EPYC).", "DD-RSH-CAM single point, with a search for lower states, in our DFT code, 2 runs (78 to 79 atoms): 546 to 747 s each on 8 vCPUs (AMD EPYC, Intel Xeon).", "DD-RSH-CAM relaxation, with a search for lower states, in our DFT code, 11 runs (78 to 79 atoms): 270 to 2,975 s each on 8 vCPUs (AMD EPYC, Intel Xeon).", "DD-RSH-CAM band edges of the host in our DFT code (6 atoms): 10 s on 16 vCPUs (AMD EPYC).", "DD-RSH-CAM relaxation of the host's own cell in our DFT code (6 atoms): 80 s on 8 vCPUs (Intel Xeon).", "DD-RSH-CAM band edges of the host in our DFT code (6 atoms): 14 s on 8 vCPUs (AMD EPYC).", "HSE06 single point of a reference in our DFT code (2 atoms): 57 s on 8 vCPUs (AMD EPYC).", "r²SCAN single point, with a search for lower states, in our DFT code, 9 runs (78 to 79 atoms): 30 to 105 s each on 8 vCPUs (AMD EPYC, Intel Xeon).", "r²SCAN single point of a reference in our DFT code (2 atoms): 6 s on 8 vCPUs (AMD EPYC).", "G₀W₀ of the host in our DFT code (6 atoms): 6 s on 16 vCPUs (AMD EPYC).", "G₀W₀ of a doped supercell in our DFT code, 5 runs (79 atoms): 147 to 415 s each on 16 vCPUs (Intel Xeon)."]}